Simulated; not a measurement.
{"property": "hyperfine couplings of a paramagnetic defect, as ESR and ENDOR would see them", "host": "4H-SiC", "formula": "SiC", "defect": "As on a site of Si next to Sc on a site of Si", "symbol": "As_Si–Sc_Si", "charge": 1, "spin_S": "1/2", "lies_on": "the hexagonal site of Si and the quasi-cubic site of Si", "method": "Every coupling is calculated by DFT, and not measured, in the plane-wave PAW program VASP 6.6.1 (a patched build), with the tensors as in Szász, Hornos, Marsman and Gali (Phys. Rev. B 88, 075202). Each is under its method's name: the screened hybrid HSE06; DD-PBE0, an unscreened hybrid with a share of 1/ε∞ = 0.151 of exact exchange (with ε∞ from r²SCAN in our DFT code); the meta-GGA r²SCAN; or the GGA PBEsol. With less exact exchange a trapped carrier tends to spread further. The cell has 160 sites, on r²SCAN's lattice from our DFT code, with the Γ point alone, a cutoff of 400 eV and the PAW files As_GW, C, Sc_sv and Si_GW. The starting structure and the spin came from an earlier search over sites, shapes and spins, in r²SCAN and HSE06 in our DFT code. HSE06 relaxed it at that spin, aiming at forces under 0.05 eV/Å. Each method was then made self-consistent at that one structure and spin, from HSE06's orbitals. To show the one k-point's error, which is probably smaller in the hybrids, PBEsol was also run on a 2×2×2 Monkhorst–Pack mesh. The contact term includes VASP's perturbative term for the core's polarisation at C and Sc, which VASP finds with a GGA's potential in every method. It leaves out the frozen core's polarisation at As and Si. The calculation is scalar-relativistic, with no spin–orbit coupling, and so has no g shift and no orbital term. It has no vibrations either. Nuclear spins, moments and abundances are from EasySpin's table, after Stone (IAEA INDC(NDS)-0658 and 0650).", "lab_check": "For nuclei other than transition-metal guests' own, the method passed its check against 73 measured couplings of 45 centres: HSE06's median error in a coupling's size was 7%, with 65 within 30%. DD-PBE0's was 7%, r²SCAN's 10% and PBEsol's 19%. HSE06's median error in 16 measured quadrupole couplings' sizes was 8%, and 58 of 71 centres had the point group of their source's model. Signs weren't checked, and many of the measured values were read from abstracts or from others' tables. Another 8 measured centres have no finished calculation.", "known_error": "In tests in HSE06 on a few centres, the largest coupling of the atom with the most spin changed by up to 7% in a cell twice as large (5 centres, in SiC, AlN, Si₃N₄ and HfO₂), by up to 3% with a higher cutoff and finer grids (9 centres), and by under 1% when relaxed further (10). In the first two of those tests, weaker couplings changed by up to 11% and 6%. All of those were at the Γ point. For five more centres in smaller cells of InGaZnO₄, In₂O₃ and ZnO, three of them at a mean-value point, the higher cutoff and finer grids changed none by over 4%. In narrower gaps the spin reaches further, and the errors are larger: for Se⁺ in Si, in PBEsol, 512 sites on a mesh changed the nearest Si's coupling by about 20%, and a weaker one by over a factor of two. Each PAW file was tested on a few small radicals or free ions, against all-electron X2C in PySCF in the same functional, with the coupling's operator by our own code. Each isotope below has VASP's error in a for the worst test with s-like spin, and for the worst with pure p or d spin, whose a comes from polarisation alone, where there was such a test. Those errors are percentages of the all-electron HSE06 value, and a positive one lies on the side away from zero. With p or d spin, much of r²SCAN's and PBEsol's difference from HSE06 in a is this error in the core's treatment, so b and the atoms' spins compare the functionals more fairly. The field gradients weren't tested in that way. Quadrupole couplings of B, Zn, Ga, Ge and In may be somewhat off. Searching 61 defects again, with three times the random moves, found a lower state at 7 of their 183 stable charges (4%).", "definitions": "Couplings are for H = S·A·I, with the state's whole spin S, and include the sign of the isotope's magnetic moment. The isotropic part a is the contact term. The axial part b is half of the dipolar principal value of largest size, so an axial tensor has a + 2b along its axis and a − b across it. At g = 2, 28.0 MHz splits a line by 1 mT. Vzz is the electric field gradient's principal value of largest size, and η is |Vxx − Vyy|/|Vzz|. In the methods other than HSE06, b and Vzz are from the principal values whose axes lie nearest to HSE06's. An atom's spin is the net spin, in electrons, of all the space that is nearer to it than to any other atom, so a vacancy's is shared among its neighbours. The parts by angular momentum are those within its PAW sphere, which misses much of a diffuse orbital and can take in some of a neighbour's. Places are in Å from the defect's middle. They and the axes are in the Cartesian frame of the primitive cell below. A small v is a vacancy.", "structure_in_HSE06": {"in_words": "One As lies on a 4-fold site of Si, with 4 C at 1.88 to 1.94 Å. One Sc lies on a 4-fold site of Si, with 5 C at 2.09 to 2.89 Å. Those two atoms are 3.28 Å apart.", "atoms_as_element_x_y_z_spin": ["As 0.80 0.46 1.36 0.00", "Sc -0.80 -0.46 -1.36 0.10", "C -0.77 -0.44 0.83 0.00", "C 2.38 -0.44 0.71 0.00", "C 0.81 2.28 0.71 0.00", "C 0.82 0.47 3.30 0.00", "C -0.73 1.56 -1.85 0.02", "C 0.99 -1.41 -1.85 0.02", "C -2.61 -1.51 -1.91 0.58"]}, "spin_on_all_atoms_by_element": {"HSE06": {"As": 0.0, "C": 0.87, "Sc": 0.1, "Si": 0.03}, "DD-PBE0": {"As": 0.0, "C": 0.86, "Sc": 0.1, "Si": 0.04}, "r²SCAN": {"As": 0.0, "C": 0.87, "Sc": 0.1, "Si": 0.03}, "PBEsol": {"As": 0.0, "C": 0.85, "Sc": 0.09, "Si": 0.07}, "PBEsol on the mesh": {"As": 0.0, "C": 0.84, "Sc": 0.09, "Si": 0.07}}, "isotopes": {"⁴⁵Sc": {"I": "7/2", "γ/2π_MHz/T": 10.359, "Q_barn": -0.22, "natural_abundance_percent": 100.0, "tests_on_radicals": {"with pure d spin": {"all_electron_a_in_HSE06_MHz": -230, "VASP's_error_percent": {"HSE06": 3, "r²SCAN": -24, "PBEsol": 4}}, "with s-like spin": {"all_electron_a_in_HSE06_MHz": 1569, "VASP's_error_percent": {"HSE06": -4, "r²SCAN": 1, "PBEsol": -4}}, "VASP's_error_in_b_in_HSE06_percent": 13}}, "⁷⁵As": {"I": "3/2", "γ/2π_MHz/T": 7.315, "Q_barn": 0.314, "natural_abundance_percent": 100.0, "tests_on_radicals": {"with s-like spin": {"all_electron_a_in_HSE06_MHz": 1127, "VASP's_error_percent": {"HSE06": 2, "r²SCAN": -3, "PBEsol": 3}}, "with pure p spin": {"all_electron_a_in_HSE06_MHz": -25.0, "VASP's_error_percent": {"HSE06": 43, "r²SCAN": 218, "PBEsol": -30}}, "VASP's_error_in_b_in_HSE06_percent": 1}}, "¹³C": {"I": "1/2", "γ/2π_MHz/T": 10.708, "natural_abundance_percent": 1.07, "tests_on_radicals": {"with s-like spin": {"all_electron_a_in_HSE06_MHz": 288, "VASP's_error_percent": {"HSE06": 1, "r²SCAN": 9, "PBEsol": 5}}, "with pure p spin": {"all_electron_a_in_HSE06_MHz": 83.2, "VASP's_error_percent": {"HSE06": 5, "r²SCAN": 40, "PBEsol": 19}}, "VASP's_error_in_b_in_HSE06_percent": 3}}, "²⁹Si": {"I": "1/2", "γ/2π_MHz/T": -8.465, "natural_abundance_percent": 4.6832, "tests_on_radicals": {"with s-like spin": {"all_electron_a_in_HSE06_MHz": -416, "VASP's_error_percent": {"HSE06": 1, "r²SCAN": -5, "PBEsol": 2}}, "with pure p spin": {"all_electron_a_in_HSE06_MHz": -145, "VASP's_error_percent": {"HSE06": 3, "r²SCAN": -15, "PBEsol": 8}}, "VASP's_error_in_b_in_HSE06_percent": -1}}}, "about_the_shells": "No symmetry was imposed on the runs. The approximate point group has those of the crystal's operations that keep the nearby atoms within 0.07 Å (0.2 Å in a flexible network, if its bonds match), and the main spins and their couplings within 15%, in HSE06 or on a mesh if one was run. Spins and tensors are averaged over it, since the supercell and its k-point often have less symmetry than the defect. Where they split like nuclei by more than that, the group found is too low. A shell is the nuclei of one element that lie about as far from the defect's middle and whose principal values match within about 5% of the largest, by symmetry or by chance. Its values are their mean, and its place, neighbours and axis are those of one of them. Only the defect's own atoms, those with the most spin and the most strongly coupled are given, and none that lies nearly as close to the defect's image in the next cell. The values are for one frozen structure, whose spin can be gathered on fewer atoms than ESR finds. A real centre that hops or tunnels between like distortions shows their average, and one on another of the host's sites may differ.", "approximate_point_group": "Cs", "shells": [{"nucleus": "⁴⁵Sc", "count": 1, "role": "the defect's own", "place_Å": "-0.80 -0.46 -1.36", "from_the_nearest_atom_with_the_most_spin_Å": 2.16, "neighbours": "5 C at 2.09 to 2.89 Å", "spin_on_each_atom": {"HSE06": 0.1, "DD-PBE0": 0.099, "r²SCAN": 0.101, "PBEsol": 0.086, "PBEsol on the mesh": 0.09}, "spin_in_its_sphere_in_HSE06": {"s": 0.006, "p": 0.031, "d": 0.095}, "isotropic_a_MHz": {"HSE06": 66.0, "DD-PBE0": 40.0, "r²SCAN": 68.2, "PBEsol": 3.52, "PBEsol on the mesh": -5.38}, "core's_part_of_a_in_HSE06_MHz": -14.7, "axial_b_MHz": {"HSE06": 32.1, "DD-PBE0": 30.6, "r²SCAN": 30.7, "PBEsol": 22.1, "PBEsol on the mesh": 26.7}, "principal_values_in_HSE06_MHz": [130, 35.8, 32.0], "axis_of_b_in_HSE06": "0.85 0.49 0.19", "quadrupole_coupling_eQVzz/h_MHz": {"HSE06": 16.5, "DD-PBE0": 16.1, "r²SCAN": 15.3, "PBEsol": 13.4, "PBEsol on the mesh": 14.4}, "η_in_HSE06": 0.83}, {"nucleus": "⁷⁵As", "count": 1, "role": "the defect's own", "place_Å": "0.80 0.46 1.36", "from_the_nearest_atom_with_the_most_spin_Å": 5.11, "neighbours": "4 C at 1.88 to 1.94 Å", "spin_on_each_atom": {"HSE06": 0.0, "DD-PBE0": 0.0, "r²SCAN": 0.0, "PBEsol": 0.0, "PBEsol on the mesh": 0.0}, "isotropic_a_MHz": {"HSE06": 0.61, "DD-PBE0": 0.42, "r²SCAN": 0.3, "PBEsol": -0.65, "PBEsol on the mesh": -0.24}, "axial_b_MHz": {"HSE06": 0.18, "DD-PBE0": 0.19, "r²SCAN": 0.19, "PBEsol": 0.22, "PBEsol on the mesh": 0.13}, "principal_values_in_HSE06_MHz": [0.97, 0.43, 0.43], "axis_of_b_in_HSE06": "0.67 0.39 0.63", "quadrupole_coupling_eQVzz/h_MHz": {"HSE06": -21.1, "DD-PBE0": -20.6, "r²SCAN": -19.7, "PBEsol": -20.1, "PBEsol on the mesh": -22.4}, "η_in_HSE06": 0.23}, {"nucleus": "¹³C", "count": 1, "role": "the one with the most spin in HSE06", "place_Å": "-2.61 -1.51 -1.91", "neighbours": "3 Si at 1.86 to 1.88 Å and 1 Sc at 2.16 Å", "spin_on_each_atom": {"HSE06": 0.578, "DD-PBE0": 0.525, "r²SCAN": 0.535, "PBEsol": 0.35, "PBEsol on the mesh": 0.371}, "spin_in_its_sphere_in_HSE06": {"s": 0.019, "p": 0.309}, "isotropic_a_MHz": {"HSE06": 63.0, "DD-PBE0": 54.0, "r²SCAN": 96.9, "PBEsol": 35.2, "PBEsol on the mesh": 34.5}, "core's_part_of_a_in_HSE06_MHz": -62.9, "axial_b_MHz": {"HSE06": 54.7, "DD-PBE0": 50.2, "r²SCAN": 52.6, "PBEsol": 32.8, "PBEsol on the mesh": 35.0}, "principal_values_in_HSE06_MHz": [172, 8.35, 8.28], "axis_of_b_in_HSE06": "0.82 0.48 0.30"}, {"nucleus": "¹³C", "count": 2, "place_Å": "-3.84 -4.01 -1.79", "from_the_nearest_atom_with_the_most_spin_Å": 2.79, "neighbours": "4 Si at 1.87 to 1.90 Å", "spin_on_each_atom": {"HSE06": 0.068, "DD-PBE0": 0.069, "r²SCAN": 0.068, "PBEsol": 0.064, "PBEsol on the mesh": 0.059}, "spin_in_its_sphere_in_HSE06": {"s": 0.004, "p": 0.04}, "isotropic_a_MHz": {"HSE06": 16.9, "DD-PBE0": 14.5, "r²SCAN": 19.6, "PBEsol": 9.29, "PBEsol on the mesh": 8.27}, "core's_part_of_a_in_HSE06_MHz": -8.03, "axial_b_MHz": {"HSE06": 7.53, "DD-PBE0": 7.72, "r²SCAN": 7.73, "PBEsol": 6.89, "PBEsol on the mesh": 6.34}, "principal_values_in_HSE06_MHz": [32.0, 9.48, 9.32], "axis_of_b_in_HSE06": "0.64 0.77 0.05"}, {"nucleus": "²⁹Si", "count": 2, "place_Å": "-3.90 -0.40 -1.15", "from_the_nearest_atom_with_the_most_spin_Å": 1.86, "neighbours": "4 C at 1.86 to 1.88 Å", "spin_on_each_atom": {"HSE06": 0.001, "DD-PBE0": 0.002, "r²SCAN": -0.002, "PBEsol": 0.006, "PBEsol on the mesh": 0.005}, "spin_in_its_sphere_in_HSE06": {"s": -0.003, "p": -0.007, "d": 0.009}, "isotropic_a_MHz": {"HSE06": 29.1, "DD-PBE0": 25.3, "r²SCAN": 25.5, "PBEsol": 15.0, "PBEsol on the mesh": 14.7}, "axial_b_MHz": {"HSE06": 0.65, "DD-PBE0": 0.65, "r²SCAN": 0.87, "PBEsol": 0.54, "PBEsol on the mesh": 0.54}, "principal_values_in_HSE06_MHz": [30.4, 28.9, 27.9], "axis_of_b_in_HSE06": "0.01 0.82 0.58"}, {"nucleus": "²⁹Si", "count": 1, "place_Å": "-2.33 -1.34 -3.76", "from_the_nearest_atom_with_the_most_spin_Å": 1.88, "neighbours": "4 C at 1.86 to 1.90 Å", "spin_on_each_atom": {"HSE06": 0.005, "DD-PBE0": 0.006, "r²SCAN": 0.002, "PBEsol": 0.009, "PBEsol on the mesh": 0.009}, "spin_in_its_sphere_in_HSE06": {"s": -0.003, "p": -0.008, "d": 0.011}, "isotropic_a_MHz": {"HSE06": 27.8, "DD-PBE0": 24.7, "r²SCAN": 25.9, "PBEsol": 14.9, "PBEsol on the mesh": 15.7}, "axial_b_MHz": {"HSE06": 0.49, "DD-PBE0": 0.39, "r²SCAN": 0.41, "PBEsol": 0.1, "PBEsol on the mesh": 0.15}, "principal_values_in_HSE06_MHz": [28.8, 27.7, 27.0], "axis_of_b_in_HSE06": "0.85 0.49 0.21"}, {"nucleus": "²⁹Si", "count": 2, "place_Å": "-6.91 -0.41 -1.16", "from_the_nearest_atom_with_the_most_spin_Å": 4.5, "neighbours": "4 C at 1.87 to 1.89 Å", "spin_on_each_atom": {"HSE06": 0.011, "DD-PBE0": 0.011, "r²SCAN": 0.011, "PBEsol": 0.01, "PBEsol on the mesh": 0.009}, "spin_in_its_sphere_in_HSE06": {"s": 0.001, "p": 0.006, "d": 0.002}, "isotropic_a_MHz": {"HSE06": -6.45, "DD-PBE0": -5.45, "r²SCAN": -6.57, "PBEsol": -3.16, "PBEsol on the mesh": -4.6}, "axial_b_MHz": {"HSE06": -2.56, "DD-PBE0": -2.58, "r²SCAN": -2.54, "PBEsol": -2.12, "PBEsol on the mesh": -2.01}, "principal_values_in_HSE06_MHz": [-11.6, -4.08, -3.69], "axis_of_b_in_HSE06": "0.85 -0.42 -0.32"}, {"nucleus": "¹³C", "count": 1, "place_Å": "-0.74 -0.42 -4.24", "from_the_nearest_atom_with_the_most_spin_Å": 3.18, "neighbours": "4 Si at 1.90 to 1.94 Å and 1 Sc at 2.89 Å", "spin_on_each_atom": {"HSE06": 0.027, "DD-PBE0": 0.03, "r²SCAN": 0.03, "PBEsol": 0.033, "PBEsol on the mesh": 0.034}, "spin_in_its_sphere_in_HSE06": {"s": 0.001, "p": 0.016}, "isotropic_a_MHz": {"HSE06": 4.51, "DD-PBE0": 3.48, "r²SCAN": 5.86, "PBEsol": 2.0, "PBEsol on the mesh": 1.5}, "core's_part_of_a_in_HSE06_MHz": -3.37, "axial_b_MHz": {"HSE06": 3.18, "DD-PBE0": 3.46, "r²SCAN": 3.46, "PBEsol": 3.69, "PBEsol on the mesh": 3.57}, "principal_values_in_HSE06_MHz": [10.9, 1.53, 1.13], "axis_of_b_in_HSE06": "0.82 0.47 -0.33"}], "agreement_between_methods": {"about": "Each is against HSE06. The overlap is 1 − Σ|s − s′|/Σ(|s| + |s′|) over all atoms, and is 1 where their spins are the same. The counts and the mean are over the shells above that have a principal value of 5 MHz or more in HSE06, and the mean is of the changes' sizes, in the principal value whose axis lies nearest to that of HSE06's largest.", "DD-PBE0": {"overlap_of_the_atoms'_spins": 0.95, "shells_with_the_same_sign_of_a": "7 of 7", "same_strongest_shell": true, "mean_change_in_the_largest_principal_value_percent": 11}, "r²SCAN": {"overlap_of_the_atoms'_spins": 0.95, "shells_with_the_same_sign_of_a": "7 of 7", "same_strongest_shell": true, "mean_change_in_the_largest_principal_value_percent": 9}, "PBEsol": {"overlap_of_the_atoms'_spins": 0.75, "shells_with_the_same_sign_of_a": "7 of 7", "same_strongest_shell": true, "mean_change_in_the_largest_principal_value_percent": 40}}, "host_crystal": {"space_group": "P6_3mc", "primitive_cell_Å": ["3.0779 0.0000 0.0000", "-1.5390 2.6655 0.0000", "0.0000 0.0000 10.0772"], "supercell_matrix": [[0, 4, 0], [2, -1, -1], [-5, -2, 0]], "nearest_image_Å": 12.3}, "run_times": ["a rough start in PBEsol or PBEsol+U, an HSE06 relaxation, and the couplings in HSE06 and then in the three other methods, and in PBEsol on a mesh, in VASP (160 atoms): 3,112 s on 16 vCPUs (Intel Xeon)."]}